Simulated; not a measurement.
{"formula": "MnPtS4", "space_group": "C2/m", "property": "altermagnetism and spin splitting", "method": {"name": "r²SCAN+rVV10", "program": "dft", "known_error": "Its classing of a given order agreed with a second analysis for all 137 antiferromagnets in our tests, so it is as sure as the calculated order and structure."}, "notes": ["The values leave out spin–orbit coupling.", "The remaining notes are on the crystal's structure and ground state.", "Without a U, the gap in r²SCAN+rVV10 of a compound with moments on an open d shell can be several times too narrow.", "r²SCAN+rVV10 can choose the wrong magnetic order, or give one to a crystal that really has none."], "values": {"is_altermagnet": false, "largest_spin_moment_within_a_sphere_μB": 3.03}, "structure": {"cell": {"a": 12.449, "b": 3.458, "c": 5.957, "beta": 118.3}, "sites": [["Mn", "2a", 0, 0, 0], ["Pt", "2d", 0, 0.5, 0.5], ["S", "4i", 0.117, 0, 0.4457], ["S", "4i", 0.3829, 0, 0.0453]], "relaxed_in": "r²SCAN+rVV10", "starting_structure": "a calculated one from the Alexandria database"}, "ground_state": {"method": "r²SCAN+rVV10", "program": "dft", "energy_above_hull_meV_per_atom": 28, "magnetic_order": "antiferromagnetic"}, "notes_on_the_results": {"notes": ["In the calculated order, spins are parallel out to 3.46 Å, and opposed in all of the Mn–Mn pairs at 5.96 Å and in all at 6.46 Å. The real crystal's pattern can be another.", "It isn't an altermagnet, since a translation takes one spin's atoms to the other's, which makes the two spins' bands the same at every k-point. None of the orders that were searched is one."]}}